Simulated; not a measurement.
{"formula": "Nb2AsS10", "space_group": "P2_12_12", "property": "spin–orbit splittings at the band edges", "method": {"name": "r²SCAN with spin–orbit coupling", "program": "dft", "known_error": "In our tests on 11 semiconductors with no atom heavier than tellurium, r²SCAN's split-off energies were typically 5% under the measured ones (in Carrier and Wei, arXiv:cond-mat/0403409), while its gaps are usually too narrow, and its spin splittings have had only one test against measurement (Sakano et al., arXiv:1205.3005)."}, "notes": ["The bands, and so the gap, were made self-consistent with spin–orbit coupling, with no atom moved.", "Coordinates of k are in the reciprocal axes of the conventional cell.", "The remaining notes are on the crystal's structure and ground state.", "The gap in r²SCAN+rVV10 is typically 20 to 30% too narrow, by our tests."], "values": {"r²SCAN_gap_without_the_coupling_eV": 1.14, "r²SCAN_gap_with_the_coupling_eV": 1.14, "valence_top_at": "near k = (0.42, 0, 0)", "conduction_bottom_at": "Γ", "valence_spin_splitting_meV": 1, "conduction_spin_splitting_meV": 0, "conduction_spin_splitting_coefficient_α_eV_Å": "under 0.05"}, "structure": {"cell": {"a": 13.065, "b": 14.079, "c": 7.203}, "sites": [["Nb", "4c", 0.0834, 0.2458, 0.434], ["Nb", "4c", 0.2092, 0.7484, 0.4346], ["As", "4c", 0.0598, 0.6549, 0.1092], ["S", "4c", 0.0604, 0.6205, 0.4045], ["S", "4c", 0.0655, 0.874, 0.3892], ["S", "4c", 0.0639, 0.8114, 0.6451], ["S", "4c", 0.0716, 0.5283, 0.9149], ["S", "4c", 0.0777, 0.2647, 0.0735], ["S", "4c", 0.1516, 0.3566, 0.6719], ["S", "4c", 0.1713, 0.11, 0.5917], ["S", "4c", 0.2001, 0.7311, 0.0725], ["S", "4c", 0.2013, 0.3842, 0.41], ["S", "4c", 0.222, 0.1346, 0.3292]], "relaxed_in": "r²SCAN+rVV10", "starting_structure": "a guess, made by putting other elements into another crystal's structure, and relaxing or resizing it with learned potentials"}, "ground_state": {"method": "r²SCAN+rVV10", "program": "dft", "energy_above_hull_meV_per_atom": 37, "magnetic_order": "none"}, "notes_on_the_results": {"notes": ["Without the coupling, neither edge is a threefold level that lies clear of the other bands, so no split-off energy is given.", "Spins at the valence edge: the band's two branches lie 1.1 meV apart. The edge lies 0.040 Å⁻¹ from the zone-boundary point k = (0.5, 0, 0), where time reversal makes them meet, and 3.9 meV higher than the band there. That is more than the splitting, so the edge has been moved by something else, and no linear coefficient describes it.", "Spins at the conduction edge: the band's two branches lie within 1 meV of each other. Near Γ they have no splitting that is linear in k, or one with a coefficient under 0.05 eV Å. The fit gives about 0.018, which is too small to be resolved here."]}, "run_times": {"this_property": ["r²SCAN single point (52 atoms, 8 k-points): 52 s on 4 vCPUs (Intel Xeon).", "r²SCAN single point (52 atoms, 45 k-points): 43 s on 16 vCPUs (Intel Xeon).", "r²SCAN single point with band energies, 4 runs (52 atoms, 8 k-points): from 42 s (bands at 8 k-points) to 2.8 min (bands at 53 k-points) on 16 vCPUs (Intel Xeon), summing to 5.6 min.", "r²SCAN+SOC single point with band energies (52 atoms, 8 k-points, with a search for the band edges over many further k-points): 14 min on 16 vCPUs (Intel Xeon).", "Together these used 5.6 vCPU-hours."]}}